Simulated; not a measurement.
{"formula": "TiNbInC", "space_group": "P-6m2", "property": "plasma frequency and Fermi velocity", "method": {"name": "r²SCAN", "program": "The DFT code and BoltzTraP2 26.3.1", "known_error": "In our tests on 28 metals, its plasma frequencies missed the measured ones by 13% in the median and were mostly too high, most of all in the magnets Fe and FeSn, at 1.7 and 2.6 times the measured."}, "notes": ["BoltzTraP2 interpolated the bands from 340 irreducible k-points. The sums over the Fermi surface are at 300 K, without spin–orbit coupling. The plasma frequency is Drude's, unscreened. All electrons are taken to have one mean free path λ, which isn't calculated. Correlations that make electrons heavier are left out."], "values": {"plasma_frequency_eV": 2.92, "rms_fermi_velocity_1e5_m_per_s": 3.8, "resistivity_times_mean_free_path_1e-16_ohm_m2": 24.6, "lowest_plasma_frequency_eV": 2.16, "highest_plasma_frequency_eV": 3.23, "resistivity_times_mean_free_path_along_best_axis_1e-16_ohm_m2": 21.1, "resistivity_times_mean_free_path_along_worst_axis_1e-16_ohm_m2": 36.7}, "structure": {"cell": {"a": 3.131, "c": 14.42}, "sites": [["Ti", "2g", 0, 0, 0.3329], ["Nb", "2h", "1/3", "2/3", 0.1693], ["In", "1a", 0, 0, 0], ["In", "1d", "1/3", "2/3", 0.5], ["C", "2i", "2/3", "1/3", 0.2572]], "relaxed_in": "r²SCAN", "starting_structure": "a calculated one from the Open Quantum Materials Database"}, "ground_state": {"method": "r²SCAN", "program": "dft", "energy_above_hull_meV_per_atom": 0, "magnetic_order": "none"}, "notes_on_the_results": {"notes": ["The plasma frequency is 3.23 eV in the ab plane and 2.16 along c, with a root mean square of 2.92. On their own k-mesh, these sums have 0.35 states per eV and atom at the Fermi level.", "The resistivity times λ is 21.1 × 10⁻¹⁶ Ω m² in the ab plane and 36.7 along c, with a harmonic mean of 24.6."]}, "run_times": {"this_property": ["r²SCAN single point with band energies, 2 runs (8 atoms, 507 k-points): 19 s (bands at 81 k-points) and 21 s (bands at 144 k-points) on 4 vCPUs (AMD EPYC).", "r²SCAN single point with band energies, 3 runs (8 atoms, 507 k-points): from 10 s (bands at 340 k-points) to 15 s (bands at 320 k-points) on 16 vCPUs (AMD EPYC), summing to 40 s.", "BoltzTraP2, band interpolation and Boltzmann transport, 3 runs (8 atoms, 6 bands): from 4 s (340 irreducible k-points) to 6 s (144 irreducible k-points) on 4 vCPUs (AMD EPYC), summing to 16 s.", "Together these used 14 vCPU-minutes."]}}